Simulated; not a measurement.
{"formula": "LaCuGaAl2", "space_group": "Imm2", "property": "optical response and colour of a metal", "method": {"name": "r²SCAN", "program": "dft", "known_error": "In our tests on 21 metals, its reflectance near 633 nm missed the measured one by 4 percentage points in the median, but by 19 to 28 in copper, TiN and AuAl₂, and in an earlier test by 38 in VN."}, "notes": ["The spectrum is that of independent particles, without local fields or spin–orbit coupling. The free electrons' damping isn't calculated, but taken as 0.1 eV. The transitions between bands are smeared by 0.1 eV, and their lifetimes, which would smooth peaks and dips, are left out.", "A reflectance is a flat surface's at normal incidence, and the colour is that of its mirror reflection in daylight. They and ε are means over polarisations. The film is free-standing and has that mean ε, and the sunlight is AM1.5G. The sphere is far smaller than the wavelength, and a value for a range is a mean over photon energy. The dip is the lowest clear local minimum from 390 to 750 nm, and its place is only rough.", "r²SCAN puts the filled d bands of Cu too high, so any transitions from them begin too low, in a true metal by some tenths of an eV. r²SCAN misplaces the f levels of La, so the transitions from or to them are unreliable.", "The lowest plasmon is taken as the first energy at which ε₁ rises through zero with an ε₂ under 2, or under 5 if that zero is sharp. The strongest peak of energy loss can lie far higher. Over 8 eV ε₁ often grazes zero, so the plasmon can be many eV wide, and another zero could have counted. Its energy hasn't been tested against measurement."], "structure": {"cell": {"a": 4.269, "b": 4.299, "c": 10.56}, "sites": [["La", "2a", 0, 0, 0], ["Cu", "2a", 0, 0, 0.3679], ["Ga", "2b", 0, 0.5, 0.2504], ["Al", "2a", 0, 0, 0.5978], ["Al", "2b", 0, 0.5, 0.752]], "relaxed_in": "r²SCAN", "starting_structure": "a calculated one from the Alexandria database"}, "values": {"unscreened_plasma_energy_of_free_electrons_eV": 4.46, "least_unscreened_plasma_energy_over_polarisations_eV": 3.92, "polarisation_of_plasmon_and_onset": "along a", "lowest_plasmon_eV": 13.38, "interband_onset_eV": null, "reflectance_percent": {"450 nm": 54, "550 nm": 59, "633 nm": 59, "650 nm": 59}, "permittivity_at_633_nm": {"ε1": -1.5, "ε2": 28}, "dip_in_reflectance": {"wavelength_nm": 470, "reflectance_percent": 53}, "interband_ε2": {"0.5 eV": 49, "0.75 eV": 39, "1 eV": 32, "1.25 eV": 35, "1.5 eV": 28, "2 eV": 27, "3 eV": 18, "5 eV": 8.4}, "plasmonic_quality_−ε1/ε2_at_633_nm": 0.05, "colour_CIELAB": {"L*": 81, "a*": 0, "b*": 3, "C*": 3}, "sunlight_absorbed_by_an_opaque_piece_percent": 40, "daylight_through_a_10_nm_film_percent": 19, "width_of_hyperbolic_range_eV": 0.0, "absorption_of_a_small_sphere_in_water_um2_per_um3": {"400 to 700 nm": 13, "700 to 1350 nm": 4.6}, "mean_interband_ε2_from_800_to_2500_nm": 36}, "ground_state": {"method": "r²SCAN", "program": "dft", "energy_above_hull_meV_per_atom": 33, "magnetic_order": "none"}, "notes_on_the_results": {"notes": ["The free electrons' plasma energy is 4.46 eV (4.8 along a, 4.6 along b and 3.9 along c). The plasmon is given for light polarised along a, where the crystal conducts best. That polarisation's ε₁ first rises through zero at 0.89 eV, but with an ε₂ of 29 that is too damped to count as a plasmon. The lowest zero that is sharp, or has little loss, is the plasmon at 13.38 eV.", "Up to 8 eV, the mean ε₂ of the transitions between bands has a local peak of 50 at 0.6 eV. For light polarised along a, the ε₂ of the transitions between bands is already over 1 at 0.3 eV, the lowest energy that is looked at, so no onset is given. A clear window, in which it stays under 1 just above the plasmon, is looked for only where the plasmon lies under 5 eV.", "At 633 nm, by axis, ε is −3.3 + 36i along a, −1.6 + 29i along b and 0.30 + 19i along c. Depending on the polarisation, it reflects 64% along a, 61% along b and 53% along c, a contrast of 12 points by the unrounded values.", "The absorption of a small sphere of it in water has no strong, clear peak between 0.5 and 5 eV, but rises to 61 μm² per μm³ by 5 eV. The sphere's plasmon needs ε₁ near −3.5 and a small ε₂.", "From 0.86 eV to 3.02 eV, ε₁ is negative for one polarisation and positive for another. But to count as hyperbolic it has to be larger in size than ε₂ in both, and no such range is 0.05 eV wide. Within that stretch it comes nearest at 0.96 eV, where ε is 6.9 + 29i along a, 4.4 + 37i along b and −8.5 + 35i along c."]}, "run_times": {"this_property": ["r²SCAN single point with independent-particle optics (5 atoms, 576 k-points, 66 bands, k·p interpolation between the k-points): 74 s on 4 vCPUs (AMD EPYC)."]}}